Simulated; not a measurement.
{"formula": "La3Ni3Sb4", "space_group": "I-43d", "property": "relaxed structure and formation energy", "method": {"name": "r²SCAN", "program": "dft", "known_error": "On compounds other than oxides and halides in our tests, it missed measured formation enthalpies by 0.06 eV per atom and volumes by 1.6% on average. Its competing phases and elements may have used any of our builds. Put on one zero, their energies agreed within 0.13 meV per atom in nine of ten, but about one magnetic run in fifty ended in another state."}, "notes": ["A learned potential took the relaxation's first steps, and DFT finished it. No distortion of lower symmetry was looked for, except any that an order of spins or orbitals brings, so the crystal may be unstable against one.", "The values with spin–orbit coupling rest on a further run, with no atom moved. All the others leave it out.", "The hull is built from a list of measured and predicted phases of these elements, in the same method. Most of those were relaxed by a learned potential and then loosely by DFT, which in a few left the potential's cell as it was.", "In our tests the cohesive energies of 22 transition metals missed by 0.4 eV per atom on average, and a compound carries its elements' errors in proportion.", "The states at the Fermi level are averaged over about 0.1 eV.", "The formation energy is relative to double hcp La, ferromagnetic fcc Ni and rhombohedral Sb.", "Our list of phases has no other structure of this formula, so none was compared."], "structure": {"cell": {"a": 9.771}, "sites": [["La", "12a", 0.375, 0, 0.25], ["Ni", "12b", 0.875, 0, 0.25], ["Sb", "16c", 0.0735, 0.0735, 0.0735]], "relaxed_in": "r²SCAN", "before_relaxation": {"source": "a calculated one from the Alexandria database", "space_group": "I-43d", "cell": {"a": 9.78}, "sites": [["La", "12a", 0.375, 0, 0.25], ["Ni", "12b", 0.875, 0, 0.25], ["Sb", "16c", 0.0754, 0.0754, 0.0754]]}}, "values": {"formation_energy_eV_per_atom": -0.908, "energy_above_hull_meV_per_atom": 77, "cohesive_energy_eV_per_atom": 4.5, "band_gap_eV": 0.0, "states_at_fermi_level_per_eV_per_atom": 0.95, "unenhanced_sommerfeld_coefficient_mJ_per_K2_per_mol_of_atoms": 2.24, "density_g_per_cm3": 7.69, "volume_Å3_per_atom": 23.32, "magnetic_order": "none", "formation_energy_with_spin_orbit_eV_per_atom": -0.91, "band_gap_with_spin_orbit_eV": 0.0, "states_at_fermi_level_with_spin_orbit_per_eV_per_atom": 0.93, "dimensions_of_bonding": 3, "is_polar": false, "nearest_neighbours_Å": {"Ni–Sb": 2.69, "La–Ni": 2.99}, "neighbours": {"La": "4 Ni at 2.99 Å and 8 Sb (4 at 3.28 and 4 at 3.49 Å)", "Ni": "4 Sb at 2.69 Å and 4 La at 2.99 Å", "Sb": "3 Ni at 2.69 Å and 6 La (3 at 3.28 and 3 at 3.49 Å)"}, "shortest_distances_of_other_pairs_Å": {"Sb–Sb": 3.74}, "lowest_mixture_of_other_formulas": [{"formula": "LaNi2Sb2", "space_group": "P4/nmm", "share_of_atoms": 0.5, "formation_energy_eV_per_atom": -0.742, "structure_is_by_analogy": true}, {"formula": "LaSb", "space_group": "Fm-3m", "share_of_atoms": 0.4, "formation_energy_eV_per_atom": -1.534, "structure_is_from": "the Materials Project"}, {"formula": "Ni", "share_of_atoms": 0.1}], "energy_above_that_mixture_meV_per_atom": 77}, "notes_on_the_results": {"notes": ["The relaxed crystal is itself among the listed phases, one from Alexandria.", "No lower state came from starting with parallel or opposed spins."]}, "run_times": {"relaxation_and_ground_state": ["The learned potential PET-OMat, first guess at the structure, which DFT may not use (20 atoms): 12 s on 4 vCPUs (AMD EPYC).", "r²SCAN single point, 12 runs (20 atoms): from 17 s (3×3×3 k-mesh, spin-polarised) to 2.1 min (5×5×5 k-mesh, spin-polarised, light settings) on 4 vCPUs (Intel Xeon), summing to 13 min.", "r²SCAN single point, 5 runs (spin-polarised, light settings): from 10 s (20 atoms, 5×5×5 k-mesh) to 2.3 min (40 atoms, 64 k-points) on 16 vCPUs (AMD EPYC), summing to 4.1 min.", "r²SCAN relaxation (20 atoms, 5×5×5 k-mesh, 5 steps): 4 s on one H100 GPU.", "r²SCAN single point with band energies, 2 runs (20 atoms, 5×5×5 k-mesh, bands at 29 k-points): 59 s each on 4 vCPUs (Intel Xeon).", "r²SCAN single point with density of states (20 atoms, 4×4×4 k-mesh, 8×8×8 k-mesh for the density of states): 73 s on 4 vCPUs (Intel Xeon Platinum 8375C).", "r²SCAN+SOC single point with density of states (20 atoms, 4×4×4 k-mesh, 8×8×8 k-mesh for the density of states): 9.2 min on 4 vCPUs (Intel Xeon Platinum 8375C).", "Together these used 2.8 vCPU-hours and 4 s of an H100."]}}